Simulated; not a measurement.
{"subject": "Diffusion of one Pd adatom on bare GaAs(110)", "series": ["Adatoms on bare GaAs(110), in which the adatom changes", "Pd adatoms on bare faces of compounds and semiconductors, in which the substrate changes"], "substrate": "The cell has Ga₃₀As₃₀ and one adatom, in 11.98 × 11.30 Å at 90°, and is 24.0 Å high. The slab was cut from the bulk crystal, with 5 atomic layers and a bare, relaxed back. The lowest 2 are held. Its lattice constants are r²SCAN+rVV10's. The clean slab was relaxed in each semilocal method, also from one random shake, which found nothing lower by over 0.02 eV.", "method": {"r²SCAN+rVV10": "Plane-wave PAW in the DFT code, with a cutoff of 450 eV (the middle of a smooth one), 2 × 2 k-points shifted off Γ, Gaussian smearing of 0.01 eV extrapolated to zero, and a dipole correction. Spin is collinear, with a free moment. Each site and saddle is converged to 0.03 eV/Å on DFT's own forces, and each saddle's DFT curvature along its path is negative or nearly zero, unless a doubt says otherwise. Forces had an SCF tolerance of 1e-6 eV an atom, which is looser than the default. Each energy had the default, and the program's search for lower electronic states.", "rev-vdW-DF2": "Converged in the same way in the same cell, with a cutoff of 420 eV. Its points began at r²SCAN+rVV10's, and it had no search of its own for other sites or paths.", "PBEsol": "Converged in the same way in the same cell, with a cutoff of 420 eV. Its points began at r²SCAN+rVV10's, and it had no search of its own for other sites or paths.", "HSE06+D3(BJ)": "Single points on r²SCAN+rVV10's structures, at 420 eV, with the search for lower electronic states. D3 has its published weights, under which its coefficients can jump along a path, so the barriers are HSE06's without it. Only each route's highest saddle was repeated.", "search": "The learned potential PET-MAD-S v1.6.0, corrected to this case's 61 r²SCAN+rVV10 points, proposed the structures. From 16 unlike places it found 6 sites and traced 13 paths between sites. Exchange with the surface's atoms isn't covered. Every energy here is DFT's, but which sites a saddle joins, and the stability of each point in other directions, rest on that corrected potential. Its last rounds also let routes stop at minima beneath the surface that lie above the lowest site, and those then count among its sites.", "left_out": "The energies have no zero-point or thermal part, and no spin–orbit coupling. The cell is neutral, and the surface has no defects but those named."}, "known_errors": ["Against 87 measured barriers on flat faces, mostly of metals, r²SCAN+rVV10's median error is 26% (0.08 eV), more often too high than too low, which misses our mark of 20%. Between cases that share an adatom or a substrate and differ by over 0.1 eV, it has the right order in 169 of 186 pairs, with a mean error of 47% of the mean difference. The measurements have errors too, and those of different laboratories sometimes differ severalfold. Only 9 of them aren't on metals (Ge(001), Si(001), TiO2(110), graphene), and there the median error is 31% (0.09 eV), or 26% in PBEsol.", "Against 26 measured adsorption energies of metal atoms, nearly all on metals, r²SCAN+rVV10's median error is 26% (0.53 eV; always guessing the measured median gives 15%), and it binds too strongly in 21. That misses our mark of 10%.", "A harder search from other starts, begun on another potential, was made for 19 random cases of this sort (4 slower ones, on the less symmetric faces above all, had not ended, and may do worse). It changed 1 of 18 barriers by over 0.03 eV (+0.12 eV), and 3 more had a value in only one of the searches. Rearranged structures are only met by chance, and it met one over 0.1 eV below the usual search's lowest in 4 of those cases. In one its lowest site was 0.1 eV (3%) lower.", "Thicker or wider slabs of this sort weren't tried with an adatom."], "meanings": "An adsorption energy is from the clean slab and the free atom, and is negative where the atom binds. A barrier for hopping is the highest saddle on the lowest route that was found from the adatom's lowest site to a copy of it, less that site's energy. A structure counts as rearranged, and not as a site, if an atom of the slab has left its place, or if the adatom lies over 2 Å below where it would touch the slab from above (by covalent radii).", "energies_eV": {"barrier for hopping, in the easiest direction": {"r²SCAN+rVV10": 0.464, "rev-vdW-DF2": 0.458, "PBEsol": 0.535, "HSE06": 0.445}, "barrier for hopping, in any other direction": {"r²SCAN+rVV10": 1.082, "rev-vdW-DF2": 1.021, "PBEsol": 1.0, "HSE06": 1.165}, "adsorption energy": {"r²SCAN+rVV10": -3.93, "rev-vdW-DF2": -3.582, "PBEsol": -4.16, "HSE06+D3(BJ)": -3.502}}, "agreement_between_methods": ["The barrier for hopping spans 0.090 eV among these 4 methods, or 19% of their mean size.", "The adsorption energy spans 0.658 eV among these 4 methods, or 17% of their mean size.", "They agree on the sign of each energy that more than one of them gives."], "rates_per_second": {"about": "At 25, 100, 250 and 400 °C, for crossing one copy of that saddle from the site that its barrier counts from, by transition-state theory with no tunnelling or recrossing. Every method takes r²SCAN+rVV10's prefactors, which treat the adatom alone, on a held slab, as a quantum harmonic oscillator. The prefactors haven't been checked against measurements, and an error of 0.1 eV in a barrier changes a rate 49-fold at 25 °C and 5.6-fold at 400 °C.", "hopping, in the easiest direction": {"prefactor": "1.7e12, 1.7e12, 1.7e12, 1.7e12 (from vibrations of 2.1, 3.6 and 3.7 THz at the site, and 3.4 and 5.0 THz across the saddle)", "r²SCAN+rVV10": "2.5e4, 9.3e5, 5.8e7, 5.8e8", "rev-vdW-DF2": "3.1e4, 1.1e6, 6.7e7, 6.4e8", "PBEsol": "1.6e3, 1.0e5, 1.2e7, 1.7e8", "HSE06": "5.2e4, 1.7e6, 8.9e7, 8.0e8", "fastest_over_slowest": "33, 16, 7.4, 4.7"}, "hopping, in any other direction": {"prefactor": "1.2e12, 1.3e12, 1.3e12, 1.3e12 (from vibrations of 2.1, 3.6 and 3.7 THz at the site, and 4.5 and 5.1 THz across the saddle)", "r²SCAN+rVV10": "6.4e-7, 3.1e-3, 4.8e1, 1.0e4", "rev-vdW-DF2": "6.9e-6, 2.0e-2, 1.8e2, 2.9e4", "PBEsol": "1.6e-5, 3.9e-2, 2.9e2, 4.1e4", "HSE06": "2.5e-8, 2.3e-4, 7.5e0, 2.4e3", "fastest_over_slowest": "6.2e2, 1.7e2, 39, 17"}}, "routes_in_r²SCAN+rVV10": {"barrier for hopping, in the easiest direction": "The route runs along the [1-10] chains. On the corrected potential the route has 5 moves, of 2.2, 0.5, 0.8, 0.5 and 2.2 Å, and advances by (4.0, 0.0) Å. It stops at a minimum beneath the surface. ", "barrier for hopping, in any other direction": "The route runs across the [1-10] chains. On the corrected potential the route has 4 moves, of 2.2, 0.5, 3.0 and 2.2 Å, and advances by (0.0, -5.6) Å. It stops at a minimum beneath the surface. "}, "sites_and_saddles_in_r²SCAN+rVV10": {"lowest site": {"nearest_neighbours_A": "2 Ga at 2.47, 1 Ga at 2.59, 1 As at 2.67, 2 As at 2.74", "height_over_the_clean_slab's_outermost_atom_A": -0.5, "most_displaced_atom_of_the_slab": "Ga, by 0.16 Å", "adatom's_Bader_charge_e": -0.25, "adatom's_Hirshfeld_moment_muB": 0.0, "highest_filled_and_lowest_empty_level_at_the_sampled_k_points_from_the_vacuum_eV": {"r²SCAN+rVV10": [-5.29, -3.85], "HSE06+D3(BJ)": [-5.49, -3.66]}, "atoms_around_the_adatom_A": "Pd 0.00 0.00 0.00; Ga 2.06 1.35 -0.03; Ga -2.06 1.35 -0.03; Ga 0.00 -1.87 -1.80; As 0.00 2.61 0.58; As -2.04 -0.42 -1.78; As 2.04 -0.42 -1.78; As 0.00 -2.93 0.46; Ga 0.00 3.75 -1.62"}, "saddle of the hop in the easiest direction": {"energy_over_the_lowest_site_eV": 0.464, "nearest_neighbours_A": "1 Ga at 2.43, 1 As at 2.45, 1 As at 2.46, 1 Ga at 2.62", "height_over_the_clean_slab's_outermost_atom_A": -0.24, "most_displaced_atom_of_the_slab": "As, by 0.39 Å", "adatom's_Bader_charge_e": -0.23, "adatom's_Hirshfeld_moment_muB": 0.0, "highest_filled_and_lowest_empty_level_at_the_sampled_k_points_from_the_vacuum_eV": {"r²SCAN+rVV10": [-5.46, -3.96], "HSE06+D3(BJ)": [-5.64, -3.75]}, "adatom's_rough_share_of_the_motion_along_the_path": 0.54, "atoms_around_the_adatom_A": "Pd 0.00 0.00 0.00; Ga 1.28 -0.61 -1.97; As -0.84 0.78 -2.17; As 1.24 -2.05 0.54; Ga -0.77 2.48 -0.36; Ga -0.76 -3.05 -0.34; As -2.72 -1.76 0.22; Ga -2.81 -0.63 -1.98; As 3.25 0.82 -1.99; As 1.19 3.81 0.24; Ga 3.21 2.65 -0.41"}, "saddle of the hop in another direction": {"energy_over_the_lowest_site_eV": 1.082, "place": "beneath the surface", "nearest_neighbours_A": "2 Ga at 2.39, 1 Ga at 2.40, 1 As at 2.55, 1 As at 2.83, 1 As at 2.84", "height_over_the_clean_slab's_outermost_atom_A": -1.93, "most_displaced_atom_of_the_slab": "Ga, by 0.50 Å", "adatom's_Bader_charge_e": -0.29, "adatom's_Hirshfeld_moment_muB": 0.0, "highest_filled_and_lowest_empty_level_at_the_sampled_k_points_from_the_vacuum_eV": {"r²SCAN+rVV10": [-5.24, -4.04], "HSE06+D3(BJ)": [-5.44, -3.8]}, "adatom's_rough_share_of_the_motion_along_the_path": 0.79, "atoms_around_the_adatom_A": "Pd 0.00 0.00 0.00; Ga -2.13 1.06 -0.25; Ga 2.13 1.07 -0.25; Ga 0.00 -1.80 1.59; As 0.00 2.53 -0.30; As -1.96 -0.35 2.02; As 1.96 -0.35 2.02; Ga 0.00 -1.81 -2.23; As -2.03 -0.38 -2.31; As 2.04 -0.38 -2.31; As 0.00 -3.36 -0.27"}, "other site 1, beneath the surface": {"energy_over_the_lowest_site_eV": 0.413, "place": "beneath the surface", "nearest_neighbours_A": "1 Ga at 2.36, 1 As at 2.42, 1 As at 2.55, 1 Ga at 2.63", "height_over_the_clean_slab's_outermost_atom_A": -0.37, "most_displaced_atom_of_the_slab": "As, by 0.98 Å, with its neighbours 2 Ga at 2.41, 1 Pd at 2.42 Å", "adatom's_Bader_charge_e": -0.3, "adatom's_Hirshfeld_moment_muB": 0.0, "highest_filled_and_lowest_empty_level_at_the_sampled_k_points_from_the_vacuum_eV": {"r²SCAN+rVV10": [-5.65, -3.99]}, "atoms_around_the_adatom_A": "Pd 0.00 0.00 0.00; Ga 1.24 0.10 -2.00; As 1.16 -1.79 1.15; As -0.89 1.45 -1.91; Ga -0.78 -2.51 -0.08; As -2.81 -1.22 0.41; Ga -2.84 -0.05 -1.77; Ga -0.83 3.24 -0.29; Ga 3.09 -2.42 -0.14; As 3.24 1.45 -1.88"}}, "clean_surface": {"band_edges_on_a_Γ_centred_2x2_mesh_from_the_vacuum_eV": {"r²SCAN+rVV10": [-5.17, -4.16], "HSE06+D3(BJ)": [-5.33, -4.0]}, "the_same_at_the_k_points_of_the_adatom's_runs,_which_can_miss_the_edges": {"r²SCAN+rVV10": [-5.54, -3.85], "HSE06+D3(BJ)": [-5.7, -3.67]}}, "free_atom": {"moment_muB": {"r²SCAN+rVV10": 0.0, "rev-vdW-DF2": 0.0, "PBEsol": 0.0, "HSE06+D3(BJ)": 0.0}}, "notes_on_the_results": {"doubts": ["At the lowest site the atom lies within the top layers, with six or more of their atoms around it, so it is no ordinary adatom.", "The saddle of the hop in another direction lies beneath the surface."]}, "run_times": ["r²SCAN+rVV10 relaxation of a clean slab (60 atoms): 88 s on 16 vCPUs (AMD EPYC).", "search for sites and paths on the learned potential PET-MAD-S v1.6.0 (61 atoms): 164 s on 8 vCPUs (AMD EPYC).", "r²SCAN+rVV10 single points that steer the search in the DFT code, 10 runs (61 atoms): 13 to 26 s each on one H100.", "search for sites and paths on the learned potential PET-MAD-S v1.6.0, corrected to the DFT points so far, 8 runs (61 atoms): 149 to 942 s each on 8 vCPUs (AMD EPYC, Intel Xeon).", "r²SCAN+rVV10 points that settle a minimum, and its search for lower states, in the DFT code, 2 runs (61 atoms): 28 to 48 s each on one H100.", "r²SCAN+rVV10 points that settle a saddle, and its search for lower states, in the DFT code, 9 runs (61 atoms): 35 to 61 s each on one H100.", "r²SCAN+rVV10 single point of a clean slab, with the search for lower states, in the DFT code (60 atoms): 107 s on 16 vCPUs (AMD EPYC).", "r²SCAN+rVV10 states of a free atom in the DFT code (1 atoms): 108 s on 8 vCPUs (AMD EPYC).", "r²SCAN+rVV10 single point of a clean slab, for its band edges, in the DFT code (60 atoms): 7 s on one H200.", "r²SCAN+rVV10 single points for the adatom's vibrations in the DFT code, 3 runs (61 atoms): 19 to 24 s each on one H100.", "rev-vdW-DF2 relaxation of a clean slab, 2 runs (60 atoms): 38 to 86 s each on 16 vCPUs (AMD EPYC, Intel Xeon).", "rev-vdW-DF2 single point of a clean slab, with the search for lower states, in the DFT code (60 atoms): 60 s on 16 vCPUs (AMD EPYC).", "rev-vdW-DF2 states of a free atom in the DFT code (1 atoms): 28 s on 8 vCPUs (AMD EPYC).", "rev-vdW-DF2 points that settle a minimum, and its search for lower states, in the DFT code (61 atoms): 29 s on one H100.", "rev-vdW-DF2 points that settle a saddle, and its search for lower states, in the DFT code, 5 runs (61 atoms): 31 to 54 s each on one H100.", "PBEsol relaxation of a clean slab, 2 runs (60 atoms): 19 to 67 s each on 16 vCPUs (AMD EPYC, Intel Xeon).", "PBEsol single point of a clean slab, with the search for lower states, in the DFT code (60 atoms): 86 s on 16 vCPUs (Intel Xeon).", "PBEsol states of a free atom in the DFT code (1 atoms): 14 s on 8 vCPUs (AMD EPYC).", "PBEsol points that settle a minimum, and its search for lower states, in the DFT code (61 atoms): 39 s on one H100.", "PBEsol points that settle a saddle, and its search for lower states, in the DFT code, 5 runs (61 atoms): 31 to 60 s each on one H100.", "HSE06+D3(BJ) single point of a clean slab, with the search for lower states, in the DFT code (60 atoms): 33 s on one H200.", "HSE06+D3(BJ) states of a free atom in the DFT code (1 atoms): 29 s on 8 vCPUs (AMD EPYC).", "HSE06+D3(BJ) single point of a clean slab, for its band edges, in the DFT code (60 atoms): 12 s on one H200.", "HSE06+D3(BJ) single points, with the search for lower states, in the DFT code (61 atoms): 79 s on one H100."]}